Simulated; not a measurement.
{"formula": "Cu6TaNbSe8", "space_group": "F-43m", "property": "point defect", "of": {"defect": "W on Nb's site"}, "method": {"name": "r²SCAN supercell at one k-point, searched from several starting structures in PBEsol, corrected for its size, and set against HSE06's band edges", "program": "VASP 6.6.1, with our DFT code for the band edges and the permittivity, and pydefect 0.10.1 for the correction"}, "notes": ["Charges from +1 to −1 were calculated, in a supercell of 64 atoms whose images lie 11.3 Å apart. There, at one mean-value k-point, away from Γ, VASP relaxed eleven defect structures with PBEsol, and then, with r²SCAN, the best at each charge that the defect held. A relaxation stops, often at its first step in the second functional, once it is predicted to gain under 4 meV more in the first or 8 meV in the second, and that gain is counted. One that runs out of steps may have up to 50 meV left. The size correction (after Kumagai and Oba) uses a static permittivity of 7.0.", "Where W has a partly filled d or f shell, its levels are less sure, since r²SCAN misplaces such a shell.", "Only the nearest neighbours are listed, so longer bonds may be left out.", "Spin–orbit coupling is left out, though it is strong in the 5d shell of W, so any level or spin that involves that shell is less sure.", "The remaining notes are on the crystal's structure and ground state.", "r²SCAN puts Cu's and Ag's filled d levels too high, so such a compound's gap is typically 0.6 to 1.1 eV too narrow, and can close."], "caution": "Some of these results are doubtful; see the notes after them.", "structure": {"cell": {"a": 11.33}, "sites": [["Cu", "24f", 0.2503, 0, 0], ["Ta", "4a", 0, 0, 0], ["Nb", "4b", 0.5, 0.5, 0.5], ["Se", "16e", 0.1245, 0.1245, 0.1245], ["Se", "16e", 0.6247, 0.6247, 0.6247]], "relaxed_in": "r²SCAN", "starting_structure": "a calculated one from the Materials Project"}, "values": {"host_band_gap_eV": 2.3, "stable_charges": [1, 0], "further_charges_may_be_stable": true, "transition_levels": [{"charges": "+1/0", "above_valence_band_eV": null, "below_conduction_band_eV": null}], "formation_energy_with_fermi_level_at_valence_band_top_eV": {"+1": -0.92, "0": null, "-1": 2.81}, "formation_energy_with_fermi_level_in_mid_gap_eV": 0.23, "growth_for_these_energies": {"favours_the_defect": "most", "chemical_potentials_from_elements_at_0_K_eV": {"W": -0.91, "Nb": -2.96}, "in_equilibrium_with": ["elemental Cu", "solid Cu₃TaSe₄ from the Materials Project", "solid Cu₂WSe₄ from the Materials Project"]}, "unpaired_electrons": {"+1": 0, "0": 1}}, "ground_state": {"method": "r²SCAN", "program": "our DFT code", "energy_above_hull_meV_per_atom": 0, "magnetic_order": "none"}, "notes_on_the_results": {"notes": ["Aligned by the mean electrostatic potential, HSE06's valence-band top lies 0.51 eV below r²SCAN's, and its conduction-band bottom 0.17 eV above r²SCAN's, whose gap is 1.63 eV with the supercell's settings. These values leave out spin–orbit coupling, which narrows the ground state's gap by 0.02 eV. Unless it is said below, a deep level stays put while those edges move, so its depth changes by that edge's shift.", "It isn't known whether the defect can turn negative.", "At a charge of +1, it has 4 Se at 2.40 Å and 6 Cu at 2.82 Å, where Nb had 4 Se at 2.45 Å and 6 Cu at 2.83 Å. At a charge of 0 the defect has the localised electron. 52% of its orbital is on one W. The W's 4 bonds to Se, of 2.40 Å, lengthen by 0.01 Å.", "The following capture's numbers are only for information, and aren't settled, since the energy of one of its two charges isn't. At a charge of 0 the defect can capture a hole from the valence-band top, which frees 1.37 eV. The atoms then move, by 0.5 amu^½ Å in mass-weighted distance, and give 0.04 eV to phonons, so the emission peaks at 1.33 eV. They relax too little within the cell for the phonons' energy to be told from noise, but by a classical estimate the band is 0.11 eV wide at half its height at 300 K. As it came, that energy is 29 meV, for a Huang–Rhys factor of 1.4, which is only for information. The two states' parabolas cross 11.1 eV up, which is the classical barrier to capture without light. Any error in HSE06's gap passes into these energies.", "At a charge of 0 the electron is loosely trapped. In our tests such ones came out up to 1.1 eV deeper than in HSE06, so that charge's energy and levels aren't settled.", "These numbers aren't settled, and are only for information. With the Fermi level at the valence-band top, the formation energy came out at 0.44 eV at a charge of 0. A localised carrier's energy is from an orbital of the distorted cell without it, and moves with its band edge from r²SCAN to HSE06. Counted from the valence-band top, the runs put the level (+1/0) at 1.37 eV.", "With the Fermi level less than 0.92 eV above the valence-band top its energy is below zero, so it would form until it had pushed the Fermi level back."], "on_the_method": {"known_error": "Twenty donors' levels were 0.15 eV from measured ones on average, but the seven deeper than 0.1 eV were 0.4 off and the worst 1.4; formation energies were 0.5 eV off for Schottky and Frenkel pairs, nearly all in halides, and a like calculation of neutral oxygen vacancies was 0.8 eV off."}}, "run_times": {"this_property": ["Our DFT code, r²SCAN single point (16 atoms, 3×3×3 k-mesh): 14 s on 4 vCPUs (AMD EPYC).", "Our DFT code, HSE06 single point with band energies (16 atoms, 3×3×3 k-mesh, bands at 1 k-point): 56 s on 16 vCPUs (AMD EPYC).", "Our DFT code, r²SCAN single point with band energies (16 atoms, 4×4×4 k-mesh, bands at 4 k-points): 25 s on 4 vCPUs (AMD EPYC).", "Our DFT code, r²SCAN DFPT Γ-point phonons, permittivity and Born charges with their ground state (16 atoms, 4×4×4 k-mesh, further k-points of its own for the field's response): 63 s on 16 vCPUs (AMD EPYC).", "pydefect, finite-size charge corrections, 16 runs: 2 to 3 s each on 4 vCPUs, summing to 41 s.", "Its runs, timed or not, include those on the perfect crystal, and any on an element, but not those behind its hull of competing phases."]}}